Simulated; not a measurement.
{"material": "amorphous In₂Ti₂O₇ on GaN", "family": "amorphous insulators on GaN and silicon carbide", "design": {"channel": "GaN", "host": "Ti", "guest": "In", "share": 0.5, "nitrogen": 0}, "what": "one cell of amorphous In₂Ti₂O₇", "formula": "In20Ti20O70", "method": "Quenched from the melt with the learned potential PET-MAD, which also gave the vibrations, and relaxed with its cell in r²SCAN (our DFT code). The gap with vibrations is from one snapshot, so its difference from the gap at rest is noisy. A gap is at Γ. It passes over one filled level for every 20 anions, and up to as many empty ones that are spread over fewer than ten atoms. The optical permittivity is from r²SCAN in VASP.", "check_against_measurements": {"summary": "Barriers for holes were compared with 18 photoemission values from three groups, mostly of simple oxides on GaN. A change of insulator within one group's values was 0.63 eV off, against 1.03 eV for predicting no change, but among the metal oxides alone it was hardly better than predicting no change. Barriers for electrons failed the same check (1.6 eV off, no better than no change), and oxynitrides, the interface's own dipole and the other properties are unchecked.", "properties": {"barrier for holes": {"bar": "missed, with an error in a change of 0.63 eV, where 0.5 was allowed and predicting no change gives 1.03", "least_change_taken_as_resolved": "0.65 eV"}}, "failed": {"barrier for electrons": "an error in a change of 1.63 eV, against a bar of 0.50 and 1.60 for predicting no change"}}, "known_limit": "Against 12 measured cases on GaN and SiC, ten of this method's conduction edges were within about 0.8 eV, as often high as low. MgO's was about 3 eV too low, and that of an oxide of Al and Ti 1.5 eV too high. So a change in the barrier for electrons between insulators was no better than predicting none.", "caveats": ["By our own rule, a cell is partly crystallised if its cations' strongest Bragg peak is over half a perfect crystal's. Glassy ones have 0.15 to 0.4 of it, and some lie between.", "The hybrid's gaps of these glasses can miss those of real films by about 2 eV either way. Silica's is 9.9 eV against a measured 8.9 (Afanas'ev and Stesmans, 2000), and MgO's barriers on GaN are 2.3 eV for holes and 0.1 for electrons, against a measured 1.2 and 2.8 (Supardan and colleagues, 2019)."], "quench_ps": 15.0, "partly_crystallised": false, "density_g_cm3": 5.058, "optical_permittivity_zz": 4.57, "gap_ev": {"r2scan": 3.074, "hse06": 4.121, "dielectric_dependent_pbe0": 4.571, "dielectric_dependent_pbe0_with_vibrations": 4.402}, "cations": {"In": {"anions_around": 5.45, "median_bond_angstrom": 2.134}, "Ti": {"anions_around": 5.6, "median_bond_angstrom": 1.934}}, "largest_force_left_ev_angstrom": 0.04, "structure_from_learned_potential": {"lattice_angstrom": [[11.279, 0.0, 0.0], [0.0, 11.279, 0.0], [0.0, 0.0, 11.279]], "sites_fractional": [["In", 0.1775, 0.146, 0.8288], ["O", 0.3935, 0.0389, 0.4198], ["O", 0.3817, 0.8592, 0.9833], ["Ti", 0.7464, 0.416, 0.1214], ["O", 0.9607, 0.6272, 0.7255], ["Ti", 0.0399, 0.2501, 0.4472], ["O", 0.297, 0.2816, 0.7855], ["O", 0.7748, 0.0313, 0.6668], ["Ti", 0.5249, 0.821, 0.6956], ["O", 0.1144, 0.3096, 0.5913], ["O", 0.6794, 0.4794, 0.9846], ["O", 0.8121, 0.5545, 0.2157], ["O", 0.5465, 0.1376, 0.6633], ["Ti", 0.5353, 0.5641, 0.7927], ["O", 0.7686, 0.0561, 0.9222], ["In", 0.9835, 0.5158, 0.268], ["O", 0.3733, 0.3424, 0.0231], ["Ti", 0.7543, 0.4013, 0.855], ["O", 0.8808, 0.4343, 0.5856], ["O", 0.6497, 0.7562, 0.08], ["Ti", 0.4866, 0.0079, 0.2876], ["O", 0.189, 0.4737, 0.77], ["O", 0.3815, 0.8957, 0.6923], ["Ti", 0.8965, 0.5872, 0.5794], ["O", 0.0291, 0.3651, 0.3464], ["In", 0.7942, 0.6958, 0.8256], ["O", 0.4809, 0.849, 0.2515], ["In", 0.2812, 0.6218, 0.7018], ["O", 0.2552, 0.6399, 0.3669], ["Ti", 0.2616, 0.9674, 0.0569], ["O", 0.926, 0.1854, 0.55], ["O", 0.2074, 0.0519, 0.6465], ["Ti", 0.2574, 0.4092, 0.9178], ["In", 0.402, 0.5385, 0.4194], ["Ti", 0.1433, 0.7112, 0.4418], ["O", 0.0209, 0.9099, 0.6175], ["In", 0.9292, 0.295, 0.6936], ["In", 0.9465, 0.0084, 0.9065], ["O", 0.6722, 0.2222, 0.4579], ["O", 0.767, 0.6047, 0.4578], ["O", 0.6088, 0.5192, 0.203], ["O", 0.8989, 0.6615, 0.9736], ["In", 0.4441, 0.1711, 0.0439], ["O", 0.9278, 0.8884, 0.131], ["O", 0.4625, 0.6622, 0.6762], ["Ti", 0.6755, 0.5065, 0.3584], ["In", 0.5848, 0.3115, 0.5979], ["O", 0.9744, 0.1444, 0.0399], ["O", 0.7932, 0.7387, 0.6267], ["O", 0.5872, 0.839, 0.5512], ["In", 0.3094, 0.6862, 0.9999], ["In", 0.9454, 0.0647, 0.1975], ["O", 0.5843, 0.185, 0.908], ["In", 0.4525, 0.4457, 0.1469], ["O", 0.4002, 0.5558, 0.8877], ["O", 0.9579, 0.0883, 0.3733], ["In", 0.7836, 0.0785, 0.4775], ["O", 0.1725, 0.163, 0.4021], ["O", 0.792, 0.2911, 0.9888], ["O", 0.1264, 0.9682, 0.8873], ["O", 0.0129, 0.6107, 0.4623], ["Ti", 0.9712, 0.2998, 0.9896], ["Ti", 0.0812, 0.838, 0.1961], ["O", 0.4235, 0.632, 0.1392], ["O", 0.1963, 0.7201, 0.8357], ["O", 0.638, 0.0404, 0.3365], ["O", 0.9381, 0.3982, 0.1115], ["O", 0.7415, 0.3631, 0.2977], ["Ti", 0.7089, 0.7686, 0.4566], ["In", 0.3893, 0.0654, 0.6026], ["O", 0.3558, 0.4022, 0.3], ["O", 0.7732, 0.1452, 0.1884], ["O", 0.7338, 0.2785, 0.7413], ["O", 0.8165, 0.8952, 0.4746], ["O", 0.5172, 0.4247, 0.7245], ["Ti", 0.5526, 0.7129, 0.2169], ["O", 0.9229, 0.4127, 0.8554], ["In", 0.3411, 0.231, 0.3694], ["In", 0.0484, 0.5911, 0.8826], ["O", 0.3044, 0.0923, 0.9524], ["In", 0.8287, 0.7265, 0.1401], ["O", 0.1176, 0.8604, 0.3655], ["In", 0.1829, 0.8775, 0.7312], ["O", 0.5786, 0.037, 0.0844], ["O", 0.2041, 0.7486, 0.5871], ["O", 0.3703, 0.26, 0.5522], ["O", 0.5839, 0.9531, 0.8034], ["Ti", 0.8625, 0.8902, 0.6483], ["O", 0.7135, 0.5352, 0.7689], ["O", 0.3076, 0.4933, 0.57], ["Ti", 0.6997, 0.1497, 0.0337], ["O", 0.5666, 0.4351, 0.4569], ["O", 0.8768, 0.8658, 0.8109], ["O", 0.9942, 0.1753, 0.8165], ["O", 0.1264, 0.9979, 0.1599], ["Ti", 0.6543, 0.0983, 0.7803], ["O", 0.0189, 0.6868, 0.222], ["O", 0.6148, 0.2939, 0.1273], ["In", 0.5634, 0.8794, 0.9757], ["O", 0.1959, 0.8018, 0.0938], ["O", 0.486, 0.1908, 0.2614], ["In", 0.1014, 0.0064, 0.4808], ["O", 0.1858, 0.5357, 0.0001], ["O", 0.5487, 0.6467, 0.3764], ["O", 0.358, 0.0348, 0.1657], ["Ti", 0.2596, 0.3538, 0.6434], ["O", 0.1349, 0.3108, 0.9574], ["O", 0.6047, 0.7332, 0.8314], ["Ti", 0.6523, 0.2129, 0.2885], ["O", 0.7149, 0.7704, 0.2959]]}, "structure_after_r2scan": {"lattice_angstrom": [[11.119, -0.143, -0.046], [-0.143, 11.508, -0.233], [-0.046, -0.233, 11.227]], "sites_fractional": [["In", 0.1834, 0.1477, 0.8277], ["O", 0.3925, 0.0418, 0.4178], ["O", 0.3798, 0.8584, 0.9776], ["Ti", 0.7556, 0.4081, 0.1239], ["O", 0.963, 0.6325, 0.728], ["Ti", 0.0367, 0.2456, 0.4427], ["O", 0.2998, 0.2848, 0.787], ["O", 0.7752, 0.0365, 0.6668], ["Ti", 0.5127, 0.8189, 0.6993], ["O", 0.1137, 0.3019, 0.5934], ["O", 0.6943, 0.4781, 0.9966], ["O", 0.8231, 0.5527, 0.2138], ["O", 0.5476, 0.1386, 0.6617], ["Ti", 0.5252, 0.5667, 0.79], ["O", 0.7677, 0.0581, 0.9166], ["In", 0.9912, 0.5109, 0.2761], ["O", 0.3774, 0.3422, 0.0228], ["Ti", 0.761, 0.4082, 0.8589], ["O", 0.8779, 0.4422, 0.5955], ["O", 0.64, 0.7579, 0.0833], ["Ti", 0.4818, 0.0084, 0.2852], ["O", 0.1974, 0.4713, 0.769], ["O", 0.3722, 0.897, 0.6851], ["Ti", 0.9032, 0.5886, 0.5767], ["O", 0.0343, 0.3586, 0.3463], ["In", 0.7946, 0.6994, 0.8192], ["O", 0.4799, 0.8506, 0.261], ["In", 0.254, 0.6225, 0.6814], ["O", 0.2761, 0.6468, 0.3752], ["Ti", 0.2577, 0.9647, 0.049], ["O", 0.9062, 0.2049, 0.5371], ["O", 0.208, 0.0556, 0.6458], ["Ti", 0.2638, 0.4105, 0.916], ["In", 0.4089, 0.536, 0.4295], ["Ti", 0.1453, 0.7087, 0.4206], ["O", 0.0139, 0.9242, 0.6154], ["In", 0.9306, 0.3007, 0.6918], ["In", 0.9449, 0.0195, 0.8867], ["O", 0.666, 0.2236, 0.4573], ["O", 0.7749, 0.6028, 0.4531], ["O", 0.6076, 0.5145, 0.2071], ["O", 0.897, 0.6671, 0.9724], ["In", 0.447, 0.175, 0.0502], ["O", 0.926, 0.8717, 0.1567], ["O", 0.4417, 0.6625, 0.6833], ["Ti", 0.6777, 0.5021, 0.3577], ["In", 0.5831, 0.3127, 0.6003], ["O", 0.9768, 0.1413, 0.0388], ["O", 0.7961, 0.7356, 0.6211], ["O", 0.5839, 0.8295, 0.5608], ["In", 0.3105, 0.6874, 0.9965], ["In", 0.9494, 0.0567, 0.1953], ["O", 0.5837, 0.1808, 0.9111], ["In", 0.4403, 0.459, 0.1475], ["O", 0.4108, 0.5502, 0.9047], ["O", 0.9593, 0.0787, 0.3764], ["In", 0.7767, 0.0765, 0.4757], ["O", 0.1733, 0.1625, 0.3979], ["O", 0.7972, 0.289, 0.9834], ["O", 0.125, 0.9723, 0.8804], ["O", 0.0235, 0.5954, 0.4615], ["Ti", 0.9763, 0.295, 0.9914], ["Ti", 0.0846, 0.8335, 0.1987], ["O", 0.4173, 0.638, 0.1469], ["O", 0.1945, 0.7188, 0.8312], ["O", 0.6395, 0.0439, 0.3317], ["O", 0.9448, 0.3928, 0.1173], ["O", 0.7473, 0.3642, 0.3014], ["Ti", 0.702, 0.7556, 0.4601], ["In", 0.3896, 0.0637, 0.6014], ["O", 0.3554, 0.4031, 0.3017], ["O", 0.7832, 0.1474, 0.1905], ["O", 0.73, 0.2884, 0.7434], ["O", 0.8008, 0.8935, 0.476], ["O", 0.4987, 0.4311, 0.7131], ["Ti", 0.5502, 0.7175, 0.2258], ["O", 0.9315, 0.4172, 0.8598], ["In", 0.342, 0.2359, 0.3685], ["In", 0.0471, 0.5904, 0.8858], ["O", 0.3049, 0.0939, 0.9557], ["In", 0.8183, 0.7176, 0.1371], ["O", 0.1349, 0.8645, 0.3636], ["In", 0.178, 0.8759, 0.7268], ["O", 0.5835, 0.0377, 0.0844], ["O", 0.1815, 0.7522, 0.5798], ["O", 0.376, 0.2619, 0.552], ["O", 0.5759, 0.9541, 0.8032], ["Ti", 0.856, 0.8946, 0.6417], ["O", 0.7029, 0.5357, 0.7808], ["O", 0.2923, 0.4872, 0.5601], ["Ti", 0.705, 0.1491, 0.0366], ["O", 0.5696, 0.4374, 0.4601], ["O", 0.8696, 0.8688, 0.806], ["O", 0.9965, 0.1828, 0.8123], ["O", 0.126, 0.9924, 0.1572], ["Ti", 0.6495, 0.0957, 0.7821], ["O", 0.0563, 0.6802, 0.2492], ["O", 0.6246, 0.2849, 0.1275], ["In", 0.565, 0.8806, 0.9761], ["O", 0.1886, 0.8016, 0.0805], ["O", 0.4852, 0.1906, 0.2586], ["In", 0.1089, 0.007, 0.4773], ["O", 0.1874, 0.5372, 0.9973], ["O", 0.5529, 0.6518, 0.3869], ["O", 0.3594, 0.0276, 0.1621], ["Ti", 0.2632, 0.3525, 0.643], ["O", 0.1399, 0.3122, 0.9593], ["O", 0.6019, 0.7373, 0.8281], ["Ti", 0.6555, 0.2129, 0.29], ["O", 0.7152, 0.7599, 0.2961]]}, "run_times": ["r²SCAN and HSE06 on the channel's crystal in our DFT code (4 atoms): 11 s on 16 vCPUs (Intel Xeon).", "melt, quench and vibrations of the glass with PET-MAD, 6 runs (110 atoms): 2,303 to 4,123 s each on 4 vCPUs (AMD EPYC).", "r²SCAN relaxation of the glass in our DFT code, 6 runs (110 atoms): 194 to 642 s each on 16 vCPUs (AMD EPYC).", "levels of the glass in our DFT code, once with HSE06 and twice with dielectric-dependent PBE0, 6 runs (110 atoms): 297 to 494 s each on 16 vCPUs (AMD EPYC).", "melt and quench of the insulator on the channel with PET-MAD, 10 runs (287 atoms): 981 to 1,920 s each on 16 vCPUs (AMD EPYC, Intel Xeon).", "r²SCAN relaxation of the stack in our DFT code, 10 runs (377 atoms): 489 to 1,010 s each on 16 vCPUs (Intel Xeon)."]}